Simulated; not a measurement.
{"formula": "ScHf2Ni2", "space_group": "P4/mbm", "property": "Bader charges", "method": {"name": "r²SCAN, with Bader's analysis of the density", "program": "our DFT code", "known_error": "In our tests on over 100 crystals, our DFT code's and VASP's mean charges of an element differed by 0.01 e in the median, and by about 0.3 e at most, in perchlorates, where our DFT code's match a calculation with all the electrons."}, "notes": ["A Bader charge is not an oxidation state: in a salt it's usually smaller, and in an alloy it also counts how the atoms share the space.", "Our own script averages the atoms' charges, and gives any maximum of the density on a bond between two like atoms of a non-metal or metalloid to those atoms.", "Electrons between the atoms, as in an electride, count as an atom's unless the density has a maximum there.", "The values leave out spin–orbit coupling."], "values": {"mean_charges_e": {"Sc": 1.23, "Hf": 1.14, "Ni": -1.76}, "mean_basin_volumes_Å3": {"Sc": 13.0, "Hf": 16.6, "Ni": 20.0}}, "structure": {"cell": {"a": 7.313, "c": 3.224}, "sites": [["Sc", "2a", 0, 0, 0], ["Hf", "4h", 0.1647, 0.6647, 0.5], ["Ni", "4g", 0.3743, 0.8743, 0]], "relaxed_in": "r²SCAN", "starting_structure": "a calculated one from the Alexandria database"}, "ground_state": {"method": "r²SCAN", "program": "our DFT code", "energy_above_hull_meV_per_atom": 71, "magnetic_order": "none"}, "run_times": {"this_property": ["Our DFT code, r²SCAN single point with Bader charges (10 atoms, 500 k-points): 55 s on 4 vCPUs (Intel Xeon)."]}}